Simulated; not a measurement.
{"formula": "Cs2LiCeBr6", "space_group": "Fm-3m", "property": "orbital make-up of the electronic states", "method": {"name": "r²SCAN+U (U = 1 eV on Ce), with Löwdin's projections of the states", "program": "dft", "known_error": "We haven't tested it with a U on an f shell, and without a U another choice of orbitals often changes a share by 10 to 60% of itself, and typically moves a centre by 0.1 eV, or by 0.3 for an early metal's d and 0.7 for a metal's p."}, "notes": ["The DFT code projects the states on free atoms' orbitals, made orthogonal by Löwdin's method, and our own script averages over energy, so counts and shares are approximate.", "A shell's centre is the mean energy of the middle 80% of its filled states, over all its element's atoms, and its marks are the means around their 10% and 90% points. Its count includes its share of the bonds, so a formally empty shell has one too.", "Energies are from the valence-band top, and states are counted down to −12 eV, or −17 for Cs 5p, Ce 5d and Br 4p. A shell may have gaps between its marks, so its centre is a mean and needn't be a level. Weight in a distant band can pull a mark far out, and the centre too.", "The U lowers the filled states of the shell that it acts on and raises the empty ones, so these figures depend on its size.", "The shares of the highest filled and the lowest empty state are means over any states that are degenerate with them. Those within 0.3 eV can differ, since a flatter band nearby can outweigh that state.", "The rest of the states lies in shells that aren't named, such as most elements' outer s, or in no orbital, as between the atoms. Most metals' empty p shells aren't projected on, so their neighbours' counts and shares take in part of that weight.", "The empty d shell of Cs isn't projected on, so the other atoms' shares take in part of that weight.", "The d shell of Ce is wide enough to take in part of the neighbours' states, so its weight in the filled states can be too high.", "These states are calculated without spin–orbit coupling, which would split Br 4p, Ce 4f and Cs 5p.", "The remaining notes are on the crystal's structure and ground state.", "In our tests on UO₂, CeO₂ and CeF₃, the gap in r²SCAN+U was about 1 to 3 eV too narrow (against the measured gaps in Chen and Kaltsoyannis, J. Phys. Chem. C 126, 11426, 2022; Lukens et al., Chemical Science, 2023; and Itoh et al., Journal of Luminescence, 2009).", "r²SCAN+U can choose the wrong magnetic order, or give one to a crystal that really has none."], "caution": "The crystal's structure or ground state is in some doubt; see the notes after the results.", "structure": {"cell": {"a": 11.276}, "sites": [["Cs", "8c", 0.25, 0.25, 0.25], ["Li", "4a", 0, 0, 0], ["Ce", "4b", 0.5, 0.5, 0.5], ["Br", "24e", 0.2433, 0, 0]], "relaxed_in": "r²SCAN+U (U = 1 eV on Ce)", "starting_structure": "a calculated one from the Materials Project"}, "values": {"filled_shells": {"Cs 5p": {"electrons_per_atom": 6.0, "centre_eV": -7.95, "lower_mark_eV": -8.0, "upper_mark_eV": -7.9}, "Ce 5d": {"electrons_per_atom": 1.7, "centre_eV": null, "lower_mark_eV": null, "upper_mark_eV": -2.3}, "Ce 4f": {"electrons_per_atom": 1.2, "centre_eV": -0.17, "lower_mark_eV": -1.9, "upper_mark_eV": 0.0}, "Br 4p": {"electrons_per_atom": 5.6, "centre_eV": -2.37, "lower_mark_eV": -3.4, "upper_mark_eV": -1.6}}, "shares_within_0.3_eV_of_the_valence_band_top_percent": {"Ce 4f": 100}, "shares_within_0.3_eV_of_the_conduction_band_bottom_percent": {"Ce 4f": 96, "Br 4p": 3, "the rest": 1}, "shares_of_the_highest_filled_state_percent": {"Ce 4f": 100}, "shares_of_the_lowest_empty_state_percent": {"Ce 4f": 97, "Br 4p": 2, "the rest": 2}, "other_spins_edge_below_the_valence_band_top_eV": 1.33, "other_spins_edge_above_the_conduction_band_bottom_eV": 0.89, "top_and_bottom_have_opposite_spins": false}, "ground_state": {"method": "r²SCAN+U", "program": "dft", "energy_above_hull_meV_per_atom": 1, "magnetic_order": "ferromagnetic", "kind_of_order_is_decided_in_this_method": false}, "notes_on_the_results": {"notes": ["Part of Ce 5d lies far down, among the s bands, which pull its lower mark down to −14.3 eV, and can pull its centre too, which comes out at −4.07 eV, so neither is given as a value.", "The highest energy at which Cs 5p holds most of the states is −7.86 eV, and the next band begins 3.75 eV above that.", "The remaining notes are on the crystal's structure and ground state.", "The magnetic order is undecided, since the lowest states are too close to rank with confidence. The spins lie 8.0 Å or more apart and hardly couple, so they would be paramagnetic at all but the lowest temperatures.", "The electrons with a U may settle in several states, and this is the lowest that a search found in this cell."]}, "run_times": {"this_property": ["r²SCAN+U single point with density of states (10 atoms, 4×4×4 k-mesh, 9×9×9 k-mesh for the density of states, spin-polarised): 25 s on 16 vCPUs (Intel Xeon)."]}}